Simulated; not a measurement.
{"material": "amorphous Si₅₀N₂₉C₁₁H₁₀ at 2.714 g/cm³", "family": "covalent amorphous films", "design": {"base": "Si", "second": "H", "second_percent": 10, "third": "N", "third_percent": 29, "fourth": "C", "fourth_percent": 11, "packing": 102}, "nominal_atomic_percent": {"C": 11.0, "H": 10.0, "N": 29.0, "Si": 50.0}, "method": "One cell of this glass, which learned potentials quenched from the melt and DFT then relaxed. One cell's values scatter about the glass's. Springs hindered gas molecules from forming while it was hot, and where there is Si they also hinder any O from bonding to C or H. The density is an input. So fast a quench leaves far more dangling bonds than a real film has, and the composition may really crystallise or unmix. VASP then calculated the cells in r²SCAN+rVV10 at one k-point, without spin. A cell counts as relaxed if no force is over 0.15 eV/Å. A learned potential proposes how the ions follow a strain or a field, and directions in which it slides are pinned. That can leave one cell's modulus a fifth too high. The moduli are Voigt's averages, an upper bound. Neighbours are counted within 0.4 Å of the sum of their covalent radii but not across four-membered rings, and their means are over the atoms other than hydrogen. The mean bond length averages each kind of bond's median, and leaves out bonds to hydrogen. The formation energy is from the elements' crystals and molecules, whose runs had their own cutoff and k-meshes, with no correction. The electrons' responses are plain r²SCAN's. The spectrum is of independent electrons on a finer mesh, with the empty bands raised by HSE06's shift. The index is at 633 nm, from ε∞ in a finite field, with that spectrum's dispersion. A defect's absorption can pull a cell's index below √ε∞.", "check_against_measurements": {"summary": "Against measurements on deposited films, at their measured densities, this method's mean error, and its root-mean-square error in a change, were: Young's modulus 15% high and 31% (9 cases, and 4 with no value); index 31% high and 76% (10 cases, and 7 with no value); dielectric constant κ 4% low and 23% (13 cases, and 1 with no value). Over amorphous materials of all sorts, they were 1% high and 2% for 50 bond lengths, and 1% high and 13% for 53 coordination numbers. The index did no better than predicting no change. No formation energy or thermal conductivity was compared.", "properties": {"Young's modulus": {"bar": "missed, with an error in a change of 31%, against a bar of 22% and 143% for predicting no change", "least_change_taken_as_resolved": "37%"}, "dielectric constant κ": {"bar": "missed, with an error in a change of 23%, against a bar of 15% and 40% for predicting no change", "least_change_taken_as_resolved": "27%"}, "mean bond length": {"bar": "missed, with an error in a change of 2.7% among films, against a bar of 2% and 22% for predicting no change", "least_change_taken_as_resolved": "4%"}, "mean coordination number": {"bar": "missed, with an error in a change of 13% (15% among films), against a bar of 10% and 69% for predicting no change", "least_change_taken_as_resolved": "17%"}}, "failed": {"refractive index": "an error in a change of 76%, against a bar of 3.5% and 18% for predicting no change"}}, "atoms_in_the_cell": {"C": 12, "H": 11, "N": 31, "Si": 54}, "density_g_per_cm3": 2.714, "youngs_modulus_gpa": 193.86, "mean_coordination": 3.66, "mean_bond_length_angstrom": 1.895, "formation_energy_ev_per_atom": -0.419, "pressure_gpa": -1.465, "static_dielectric_constant": 11.743, "refractive_index": 2.831, "bulk_modulus_gpa": 119.021, "shear_modulus_gpa": 78.899, "electronic_dielectric_constant": 7.094, "hse06_gap_between_levels_at_gamma_ev": 1.022, "failures": [], "structure_from_the_learned_potential": {"cubic_cell_side_angstrom": 10.882, "positions_angstrom": {"C": [[5.403, 0.336, 4.743], [8.788, 4.77, 1.918], [10.201, 2.229, 6.203], [6.331, 2.489, 2.406], [7.276, 6.222, 10.498], [8.471, 8.505, 9.103], [0.109, 9.603, 10.381], [3.371, 2.904, 1.023], [5.434, 1.287, 7.649], [9.537, 4.49, 9.753], [5.871, 1.306, 10.639], [8.116, 2.055, 8.327]], "H": [[2.679, 8.771, 7.562], [7.665, 9.704, 3.003], [6.96, 10.791, 1.824], [2.585, 3.406, 5.666], [0.352, 1.976, 5.943], [0.93, 8.877, 7.121], [3.46, 5.131, 6.534], [10.698, 6.852, 2.844], [2.559, 6.864, 10.709], [9.535, 9.297, 1.75], [4.743, 4.884, 2.448]], "N": [[0.658, 4.186, 7.694], [1.686, 0.421, 1.287], [6.448, 3.681, 9.389], [1.653, 5.46, 1.664], [7.576, 6.527, 7.151], [2.657, 1.902, 3.647], [7.497, 1.951, 5.343], [9.481, 8.354, 6.497], [5.012, 3.429, 4.624], [0.227, 2.968, 1.256], [7.285, 7.225, 2.373], [5.159, 8.773, 3.22], [4.872, 7.354, 0.97], [9.95, 10.734, 7.956], [7.521, 10.425, 6.807], [10.23, 6.878, 0.321], [2.728, 0.677, 6.284], [8.476, 2.373, 0.384], [0.098, 6.91, 8.598], [2.746, 10.107, 3.874], [4.402, 0.354, 2.034], [0.654, 6.648, 5.753], [10.821, 1.878, 9.369], [4.807, 9.493, 6.519], [1.526, 4.269, 9.959], [0.354, 4.61, 3.819], [8.895, 6.319, 4.554], [9.188, 2.607, 3.251], [7.078, 8.354, 5.06], [1.412, 8.437, 1.816], [3.03, 9.353, 10.567]], "Si": [[10.265, 3.836, 2.655], [3.263, 3.397, 4.346], [3.001, 1.356, 2.014], [7.239, 7.123, 8.762], [9.58, 10.301, 0.639], [6.612, 7.53, 0.77], [6.067, 2.06, 4.284], [0.365, 10.859, 9.051], [9.13, 1.709, 4.752], [5.942, 0.904, 1.501], [7.852, 5.78, 3.217], [0.572, 6.907, 1.589], [4.953, 2.962, 8.525], [4.36, 7.286, 2.703], [1.816, 3.988, 0.741], [2.23, 0.837, 7.953], [5.904, 5.033, 4.499], [10.123, 4.022, 6.677], [4.075, 1.944, 10.383], [10.404, 5.54, 5.032], [6.858, 8.546, 3.376], [1.375, 2.977, 8.712], [5.781, 0.006, 9.284], [7.528, 9.5, 10.387], [8.027, 3.015, 1.977], [8.81, 9.539, 7.563], [8.266, 7.363, 5.802], [0.247, 5.208, 9.039], [3.761, 8.132, 6.776], [2.03, 5.221, 3.428], [9.744, 1.536, 7.873], [4.838, 7.025, 8.63], [1.479, 8.962, 3.525], [2.033, 0.607, 4.671], [4.41, 10.272, 3.47], [1.619, 9.668, 0.614], [8.296, 3.948, 8.164], [4.422, 0.323, 6.359], [7.281, 2.255, 10.011], [10.744, 10.842, 4.029], [3.738, 7.736, 10.569], [7.146, 1.274, 6.962], [10.2, 7.956, 9.81], [0.115, 0.951, 1.874], [2.127, 7.139, 4.867], [4.56, 4.988, 7.523], [6.328, 9.744, 5.743], [5.881, 4.949, 10.465], [10.003, 2.909, 10.628], [0.114, 7.674, 6.997], [5.068, 3.755, 1.526], [6.75, 5.027, 6.667], [3.543, 10.683, 9.563], [8.937, 5.621, 0.24]]}}, "structure_relaxed_by_dft": {"cubic_cell_side_angstrom": 10.882, "positions_angstrom": {"C": [[5.391, 0.361, 4.758], [8.811, 4.775, 1.917], [10.177, 2.246, 6.204], [6.331, 2.49, 2.407], [7.308, 6.247, 10.539], [8.484, 8.505, 9.111], [0.119, 9.612, 10.384], [3.399, 2.887, 0.985], [5.436, 1.282, 7.66], [9.54, 4.498, 9.772], [5.884, 1.345, 10.627], [8.103, 2.051, 8.323]], "H": [[2.723, 8.651, 7.566], [7.722, 9.798, 3.098], [7.001, 10.791, 1.789], [2.544, 3.354, 5.639], [0.346, 2.063, 5.947], [0.946, 8.883, 7.147], [3.301, 5.053, 6.467], [10.69, 6.835, 2.852], [2.565, 6.834, 10.842], [9.505, 9.338, 1.743], [4.723, 4.846, 2.432]], "N": [[0.599, 4.163, 7.702], [1.702, 0.418, 1.265], [6.496, 3.739, 9.332], [1.624, 5.42, 1.678], [7.517, 6.515, 7.167], [2.695, 1.88, 3.63], [7.487, 1.954, 5.33], [9.485, 8.327, 6.524], [4.99, 3.499, 4.565], [0.235, 2.913, 1.271], [7.384, 7.306, 2.374], [5.228, 8.79, 3.282], [4.903, 7.408, 1.064], [9.959, 10.731, 7.948], [7.534, 10.429, 6.818], [10.235, 6.89, 0.328], [2.719, 0.671, 6.282], [8.481, 2.39, 0.377], [0.11, 6.906, 8.611], [2.757, 10.097, 3.851], [4.435, 0.337, 2.022], [0.665, 6.633, 5.762], [10.812, 1.864, 9.372], [4.828, 9.495, 6.562], [1.514, 4.226, 9.955], [0.332, 4.577, 3.843], [8.901, 6.304, 4.568], [9.177, 2.597, 3.248], [7.107, 8.353, 5.084], [1.392, 8.438, 1.811], [3.056, 9.317, 10.568]], "Si": [[10.253, 3.829, 2.66], [3.249, 3.388, 4.33], [3.034, 1.34, 1.994], [7.215, 7.116, 8.799], [9.573, 10.325, 0.62], [6.635, 7.564, 0.798], [6.046, 2.1, 4.278], [0.344, 10.869, 9.066], [9.121, 1.707, 4.747], [5.972, 0.911, 1.491], [7.873, 5.808, 3.192], [0.564, 6.903, 1.594], [4.979, 2.991, 8.459], [4.378, 7.295, 2.82], [1.848, 3.971, 0.735], [2.254, 0.768, 7.956], [5.816, 5.176, 4.349], [10.052, 4.036, 6.708], [4.101, 1.968, 10.342], [10.402, 5.533, 5.058], [6.932, 8.597, 3.403], [1.351, 2.965, 8.699], [5.81, 0.037, 9.275], [7.542, 9.521, 10.376], [8.019, 3.032, 1.971], [8.819, 9.53, 7.57], [8.268, 7.336, 5.831], [0.235, 5.201, 9.052], [3.855, 8.059, 6.785], [1.98, 5.192, 3.442], [9.727, 1.532, 7.855], [4.791, 6.816, 8.719], [1.496, 8.936, 3.52], [2.039, 0.597, 4.646], [4.435, 10.271, 3.479], [1.636, 9.651, 0.608], [8.133, 3.95, 8.1], [4.423, 0.316, 6.37], [7.292, 2.302, 10.006], [10.748, 10.877, 4.003], [3.762, 7.672, 10.637], [7.14, 1.274, 6.951], [10.213, 7.952, 9.818], [0.14, 0.988, 1.828], [2.146, 7.108, 4.829], [4.412, 4.976, 7.434], [6.339, 9.737, 5.763], [5.835, 5.035, 10.439], [10.003, 2.934, 10.623], [0.133, 7.664, 7.006], [5.108, 3.758, 1.488], [6.601, 5.086, 6.574], [3.582, 10.631, 9.565], [8.948, 5.624, 0.244]]}}, "run_times": ["melt and quenches on learned NEPs in LAMMPS, and an anneal on PET-MAD-S 1.6, 6 runs (106 to 108 atoms): 3,116 to 5,536 s each on 4 vCPUs (AMD EPYC, Intel Xeon).", "r²SCAN+rVV10 relaxation in VASP, 6 runs (106 to 108 atoms): 480 to 809 s each on 16 vCPUs (AMD EPYC).", "r²SCAN response to a field in VASP, 4 runs (108 atoms): 1,426 to 2,338 s each on 16 vCPUs (AMD EPYC).", "r²SCAN+rVV10 force constants in VASP, 4 runs (108 atoms): 556 to 642 s each on 16 vCPUs (AMD EPYC, Intel Xeon).", "r²SCAN+rVV10 elastic constants in VASP, 6 runs (106 to 108 atoms): 681 to 1,517 s each on 16 vCPUs (AMD EPYC, Intel Xeon).", "HSE06 levels in VASP, 4 runs (108 atoms): 61 to 106 s each on 16 vCPUs (AMD EPYC, Intel Xeon).", "r²SCAN optical spectrum in VASP, 4 runs (108 atoms): 380 to 724 s each on 16 vCPUs (AMD EPYC)."]}